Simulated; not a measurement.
{"formula": "Sc4CoGe8", "space_group": "Pmm2", "property": "optical response and colour of a metal", "method": {"name": "r²SCAN", "program": "dft", "known_error": "In our tests on 21 metals, its reflectance near 633 nm missed the measured one by 4 percentage points in the median, but by 19 to 28 in copper, TiN and AuAl₂, and in an earlier test by 38 in VN."}, "notes": ["The spectrum is that of independent particles, without local fields or spin–orbit coupling. The free electrons' damping isn't calculated, but taken as 0.1 eV. The transitions between bands are smeared by 0.1 eV, and their lifetimes, which would smooth peaks and dips, are left out.", "A reflectance is a flat surface's at normal incidence, and the colour is that of its mirror reflection in daylight. They and ε are means over polarisations. The film is free-standing and has that mean ε, and the sunlight is AM1.5G. The sphere is far smaller than the wavelength, and a value for a range is a mean over photon energy.", "The lowest plasmon is taken as the first energy at which ε₁ rises through zero with an ε₂ under 2, or under 5 if that zero is sharp. The strongest peak of energy loss can lie far higher. Over 8 eV ε₁ often grazes zero, so the plasmon can be many eV wide, and another zero could have counted. Its energy hasn't been tested against measurement.", "The remaining notes are on the crystal's structure and ground state.", "r²SCAN puts the magnetic metals Cr, Fe and Co too low in energy beside many of their compounds, so one that has been made can seem unstable, most of all where that element is among its competing phases."], "structure": {"cell": {"a": 3.853, "b": 3.924, "c": 15.252}, "sites": [["Sc", "1a", 0, 0, 0], ["Sc", "1b", 0, 0.5, 0.4931], ["Sc", "1c", 0.5, 0, 0.2043], ["Sc", "1d", 0.5, 0.5, 0.7043], ["Co", "1a", 0, 0, 0.7886], ["Ge", "1a", 0, 0, 0.3495], ["Ge", "1a", 0, 0, 0.642], ["Ge", "1b", 0, 0.5, 0.1592], ["Ge", "1b", 0, 0.5, 0.8638], ["Ge", "1c", 0.5, 0, 0.5349], ["Ge", "1c", 0.5, 0, 0.8654], ["Ge", "1d", 0.5, 0.5, 0.0488], ["Ge", "1d", 0.5, 0.5, 0.3468]], "relaxed_in": "r²SCAN", "starting_structure": "a calculated one from the Alexandria database"}, "values": {"unscreened_plasma_energy_of_free_electrons_eV": 3.78, "least_unscreened_plasma_energy_over_polarisations_eV": 2.22, "polarisation_of_plasmon_and_onset": "along a", "lowest_plasmon_eV": 16.68, "interband_onset_eV": null, "reflectance_percent": {"450 nm": 52, "550 nm": 51, "633 nm": 52, "650 nm": 53}, "permittivity_at_633_nm": {"ε1": 1.7, "ε2": 20}, "interband_ε2": {"0.5 eV": 90, "0.75 eV": 55, "1 eV": 39, "1.25 eV": 26, "1.5 eV": 20, "2 eV": 20, "3 eV": 18, "5 eV": 9.9}, "colour_CIELAB": {"L*": 77, "a*": 1, "b*": -1, "C*": 1}, "sunlight_absorbed_by_an_opaque_piece_percent": 41, "daylight_through_a_10_nm_film_percent": 23, "width_of_hyperbolic_range_eV": 0.0, "absorption_of_a_small_sphere_in_water_um2_per_um3": {"400 to 700 nm": 13, "700 to 1350 nm": 5.8}, "mean_interband_ε2_from_800_to_2500_nm": 41}, "ground_state": {"method": "r²SCAN", "program": "dft", "energy_above_hull_meV_per_atom": 39, "magnetic_order": "none"}, "notes_on_the_results": {"notes": ["The free electrons' plasma energy is 3.78 eV (4.6 along a, 4.1 along b and 2.2 along c). The plasmon is given for light polarised along a, where the crystal conducts best. That polarisation's ε₁ first rises through zero at 1.73 eV, but with an ε₂ of 21 that is too damped to count as a plasmon. The lowest zero that is sharp, or has little loss, is the plasmon at 16.68 eV.", "For light polarised along a, the ε₂ of the transitions between bands is already over 1 at 0.3 eV, the lowest energy that is looked at, so no onset is given. A clear window, in which it stays under 1 just above the plasmon, is looked for only where the plasmon lies under 5 eV.", "The absorption of a small sphere of it in water has no strong, clear peak between 0.5 and 5 eV, but rises to 54 μm² per μm³ by 5 eV. The sphere's plasmon needs ε₁ near −3.5 and a small ε₂.", "From 3.29 eV to 3.57 eV, ε₁ is negative for one polarisation and positive for another, and that is the widest of several such stretches. But to count as hyperbolic it has to be larger in size than ε₂ in both, and no such range is 0.05 eV wide. Within that stretch it comes nearest at 3.48 eV, where ε is 1.3 + 18i along a, −1.4 + 14i along b and −2.6 + 14i along c."]}, "run_times": {"this_property": ["r²SCAN single point with independent-particle optics (13 atoms, 256 k-points, 128-point k-mesh for the optics, 182 bands, k·p interpolation between the k-points): 3.2 min on 4 vCPUs (AMD EPYC)."]}}